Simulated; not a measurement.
{"formula": "Sr2CaP2", "space_group": "Cmc2_1", "property": "phonon spectrum", "method": {"name": "harmonic phonons by finite displacements in r²SCAN+rVV10", "program": "The DFT code for the forces and phonopy 4.13 for the interpolation, with our own scripts for the force constants and sums", "known_error": "In our tests of r²SCAN on insulators without moments, the highest optical frequency at Γ, without any longitudinal shift, was typically 1.3% from the measured one (91 crystals) and the entropy at 298 K 1.2% (62), with nine in ten within about 6 and 4%, but one soft polar mode was 30% too low."}, "notes": ["The force constants are from frozen waves at 6 distinct wavevectors, on a superlattice that is at least 8 Å across.", "The LO–TO splitting is from Born charges and ε∞ found by perturbation theory with r²SCAN.", "The optical frequencies at Γ are without the shift of the longitudinal modes.", "On a superlattice under 10 Å across the displacements may be off by 5% or more, since it has few of the long waves on which they rest.", "The sums over the modes are given whether or not the crystal survives to each temperature, and leave out anharmonicity and thermal expansion.", "An instability between the calculated wavevectors could be missed, as could a weak one to a uniform strain.", "The Debye temperature is that of a Debye spectrum with the same mean frequency, and can lie far from the usual one, which rests on the sound waves.", "The dispersion's lines are in the reciprocal axes of the conventional cell, and run from Γ up to the wave that doubles the primitive cell. A point with * is interpolated, which is least sure for the lowest branches, and can make a real mode imaginary. At ζ = 0 the longitudinal modes have their shift for that direction. On a superlattice under 10 Å across, a low mode with * can be off by half or more, as one was in our test of HfVGe.", "Wavevectors q are in the reciprocal axes of the conventional cell. After ≡ comes the shortest equivalent one.", "The remaining notes are on the crystal's structure and ground state.", "The gap in r²SCAN+rVV10 is typically 20 to 30% too narrow, by our tests."], "values": {"has_imaginary_modes": false, "highest_frequency_cm-1": 346, "optical_frequencies_at_gamma_cm-1": [76, 78, 81, 84, 91, 92, 106, 122, 126, 141, 144, 152, 152, 153, 162, 162, 178, 181, 205, 211, 235, 256, 260, 283, 285, 306, 307], "highest_longitudinal_frequency_at_gamma_cm-1": 346, "frequencies_at_zone_boundary_cm-1": {"q = (1, 0, 1/2) ≡ (0, 1, 1/2)": [42, 42, 61, 61, 77, 77, 84, 84, 107, 107, 126, 126, 145, 145, 146, 146, 159, 159, 167, 167, 192, 192, 218, 218, 286, 286, 294, 294, 307, 307], "q = (0, 0, 1/2)": [45, 45, 60, 60, 72, 72, 84, 84, 101, 101, 119, 119, 140, 140, 145, 145, 159, 159, 166, 166, 200, 200, 236, 236, 265, 265, 301, 301, 307, 307], "q = (1, 0, 0) ≡ (0, 1, 0)": [46, 49, 56, 60, 78, 78, 86, 90, 95, 99, 113, 122, 147, 150, 151, 152, 153, 155, 165, 189, 197, 205, 220, 226, 261, 262, 298, 306, 307, 312], "q = (1/2, 1/2, 1/2)": [52, 52, 80, 80, 91, 91, 99, 99, 108, 108, 114, 114, 146, 146, 162, 162, 171, 171, 186, 186, 214, 214, 219, 219, 267, 267, 279, 279, 304, 304], "q = (1/2, 1/2, 0)": [59, 66, 76, 84, 89, 92, 101, 105, 107, 111, 120, 128, 138, 140, 154, 167, 176, 177, 182, 191, 195, 203, 216, 228, 259, 270, 276, 279, 302, 311]}, "dispersion_cm-1": {"(ζ, 0, 0)": {"ζ = 0": [0, 0, 0, 76, 80, 81, 84, 91, 92, 106, 122, 126, 141, 144, 152, 152, 161, 162, 178, 181, 203, 205, 211, 235, 256, 260, 283, 285, 307, 346], "ζ = 1/2*": [58, 66, 77, 84, 90, 94, 100, 104, 107, 110, 122, 127, 138, 140, 154, 167, 175, 177, 183, 191, 195, 202, 216, 228, 259, 271, 275, 279, 303, 311], "ζ = 1": [46, 49, 56, 60, 78, 78, 86, 90, 95, 99, 113, 122, 147, 150, 151, 152, 153, 155, 165, 189, 197, 205, 220, 226, 261, 262, 298, 306, 307, 312]}, "(0, ζ, 0)": {"ζ = 0": [0, 0, 0, 76, 78, 83, 84, 91, 92, 106, 122, 126, 141, 144, 152, 153, 162, 162, 166, 178, 188, 211, 215, 243, 256, 271, 285, 306, 307, 315], "ζ = 1/2*": [27, 28, 45, 71, 74, 79, 85, 91, 96, 107, 114, 125, 145, 148, 152, 153, 155, 159, 162, 187, 190, 209, 218, 235, 258, 266, 293, 306, 307, 314], "ζ = 1": [46, 49, 56, 60, 78, 78, 86, 90, 95, 99, 113, 122, 147, 150, 151, 152, 153, 155, 165, 189, 197, 205, 220, 226, 261, 262, 298, 306, 307, 312]}, "(0, 0, ζ)": {"ζ = 0": [0, 0, 0, 78, 81, 81, 84, 91, 92, 106, 122, 126, 141, 145, 152, 152, 153, 162, 168, 181, 191, 205, 226, 235, 260, 271, 283, 306, 307, 315], "ζ = 1/4*": [28, 32, 39, 75, 75, 78, 80, 88, 91, 110, 117, 122, 141, 142, 150, 155, 155, 161, 164, 171, 197, 200, 230, 238, 261, 269, 289, 306, 307, 311], "ζ = 1/2": [45, 45, 60, 60, 72, 72, 84, 84, 101, 101, 119, 119, 140, 140, 145, 145, 159, 159, 166, 166, 200, 200, 236, 236, 265, 265, 301, 301, 307, 307]}}, "density_of_states": {"bin_width_cm-1": 20, "percent_of_modes": [0, 1, 5, 8, 12, 11, 4, 10, 11, 7, 6, 4, 1, 9, 3, 6, 1, 0]}, "mean_frequency_cm-1": 164, "mean_frequency_by_element_cm-1": {"Sr": 103, "Ca": 201, "P": 206}, "debye_temperature_of_the_mean_frequency_K": 314, "widest_gap_cm-1": 12, "branch_groups": [{"branches": 24, "range_cm-1": [0, 243], "kinetic_energy_percent": {"Sr": 49, "P": 34, "Ca": 16}}, {"branches": 6, "range_cm-1": [255, 346], "kinetic_energy_percent": {"P": 63, "Ca": 35}}], "zero_point_energy_meV_per_atom": 30.4, "vibrational_free_energy_meV_per_atom": {"50 K": 30, "100 K": 26, "200 K": 5, "298 K": -26, "600 K": -164, "1000 K": -406}, "vibrational_entropy_J_per_K_mol_atoms": {"50 K": 4.1, "100 K": 12.3, "200 K": 25.7, "298 K": 34.8, "600 K": 51.7, "1000 K": 64.3}, "isochoric_heat_capacity_J_per_K_mol_atoms": {"50 K": 7.9, "100 K": 16.1, "200 K": 21.9, "298 K": 23.5, "600 K": 24.6, "1000 K": 24.8}, "isochoric_specific_heat_at_298_K_J_per_g_K": 0.423, "mean_on_site_force_constant_N_per_m": {"Sr": 64, "Ca": 109, "P": 85}, "rms_displacement_along_one_axis_at_298_K_Å": {"Sr": 0.115, "Ca": 0.102, "P": 0.106}, "rms_displacement_along_one_axis_at_0_K_Å": {"Sr": 0.047, "Ca": 0.051, "P": 0.056}, "rms_displacement_by_axis_at_298_K_Å": {"Sr": {"a": 0.11, "b": 0.117, "c": 0.117}, "Ca": {"a": 0.093, "b": 0.101, "c": 0.11}, "P": {"a": 0.099, "b": 0.106, "c": 0.114}}}, "structure": {"cell": {"a": 4.49, "b": 17.116, "c": 7.728}, "sites": [["Sr", "4a", 0, 0.0436, 0], ["Sr", "4a", 0, 0.2034, 0.3419], ["Ca", "4a", 0, 0.4033, 0.1477], ["P", "4a", 0, 0.1792, 0.7453], ["P", "4a", 0, 0.4407, 0.7902]], "relaxed_in": "r²SCAN+rVV10", "starting_structure": "a calculated one, made by putting other elements into a structure from the Materials Project or the Crystallography Open Database and relaxing it with the learned potential PET-OMat"}, "ground_state": {"method": "r²SCAN+rVV10", "program": "dft", "energy_above_hull_meV_per_atom": 23, "magnetic_order": "none"}, "notes_on_the_results": {"notes": ["The zone's boundary is listed only where a wave doubles the cell. The softest mode there has 72% of its kinetic energy on Sr, 16% on P and 12% on Ca. Sr moves furthest."]}, "run_times": {"this_property": ["r²SCAN+rVV10 single point (10 atoms, 80 k-points): 22 s on 4 vCPUs (AMD EPYC).", "r²SCAN+rVV10 single point, 80 runs: from 6 s (10 atoms, 80 k-points) to 20 s (20 atoms, 40 k-points) on 16 vCPUs (AMD EPYC), summing to 18 min.", "r²SCAN DFPT permittivity and Born charges with their ground state (10 atoms, 48 k-points, 384-point k-mesh for the density and further k-points of its own for the field's response): 58 s on 16 vCPUs (AMD EPYC).", "phonopy, phonon spectrum and thermal properties from given force constants (10 atoms): 3 s on 4 vCPUs (AMD EPYC).", "phonopy, phonon density of states from given force constants (10 atoms): 2 s on 4 vCPUs (AMD EPYC).", "phonopy, phonon dispersion from given force constants (10 atoms): 2 s on 4 vCPUs (AMD EPYC).", "Together these used 5.1 vCPU-hours."]}}